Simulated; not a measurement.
{"formula": "EuYbHg2Bi4", "space_group": "I4mm", "property": "Mössbauer parameters", "of": {"nucleus": "151Eu"}, "method": {"name": "r²SCAN+rVV10", "program": "dft", "known_error": "In our tests its isomer shifts missed 26 measured ones by 1.3 mm/s on average, of a range of 14."}, "notes": ["The parameters are for atoms at rest. Velocities are for the γ ray of 21.54 keV. The coupling is eQVzz, for the ground level's tabulated quadrupole moment Q of +903 mb (Stone, IAEA, INDC(NDS)-0833, 2021).", "The isomer shift is against EuF₃, from the density at the nucleus by a straight line that is fitted to the measured shifts of 26 sites. It spreads the shifts of Eu(II) about half as widely again as they are measured. For Eu(III) it has held only in oxides and a fluoride. Beside Cl and Br, r²SCAN left that ion partly divalent, and its shift 4 mm/s too low. We haven't compared this nucleus's calculated couplings with measured ones.", "Spin–orbit coupling is left out, which can move the gradients at and beside Eu, Yb, Hg and Bi. In our tests it moved some heavy elements' by next to nothing, and Bi's in Bi₂Se₃ by over half.", "The gradients are those of the magnetic state, whose order, uneven filling of the orbitals or slight distortion can give a site a gradient or an asymmetry that the structure's symmetry forbids.", "In a metal, Eu that is really trivalent or of intermediate valence can come out too nearly divalent, with a shift that is several mm/s too low.", "The remaining notes are on the crystal's structure and ground state.", "r²SCAN can make the volume of a compound of divalent Eu 5% too small. r²SCAN binds trivalent Yb too weakly, by about 0.6 eV for each Yb atom beyond its usual error, and divalent YbCl₂ by 0.4, in our tests against measurement."], "caution": "The crystal's structure or ground state is in some doubt; see the notes after the results.", "structure": {"cell": {"a": 4.781, "c": 19.501}, "sites": [["Eu", "2a", 0, 0, 0], ["Yb", "2a", 0, 0, 0.2508], ["Hg", "4b", 0, 0.5, 0.3729], ["Bi", "2a", 0, 0, 0.4819], ["Bi", "2a", 0, 0, 0.7665], ["Bi", "4b", 0, 0.5, 0.128]], "relaxed_in": "r²SCAN+rVV10", "starting_structure": "a calculated one from the Open Quantum Materials Database"}, "values": {"sites": {"Eu": {"isomer_shift_mm_per_s": -10.4, "quadrupole_coupling_mm_per_s": 2.9, "Vzz_1e21_V_per_m2": 2.31, "asymmetry": 0.04, "Vzz_axis": "along c"}}}, "ground_state": {"method": "r²SCAN+rVV10", "program": "dft", "energy_above_hull_meV_per_atom": 16, "magnetic_order": "antiferromagnetic"}, "notes_on_the_results": {"notes": ["No hyperfine field is given, since in our tests at Eu and Gd its contact part was 3 to 8 times the whole measured field.", "The remaining notes are on the crystal's structure and ground state.", "r²SCAN puts europium's and ytterbium's filled 4f states too high, which often closes a gap. In that functional the crystal's electrons nearly fill whole bands, so the real one may well be a semiconductor.", "Spin–orbit coupling takes the ground state's density of states at the Fermi level from 0.45 to 0.59 per eV per atom.", "r²SCAN+rVV10 can choose the wrong magnetic order in a metal."]}, "run_times": {"this_property": ["r²SCAN+rVV10 single point with electric field gradients, 2 runs (16 atoms, spin-polarised): 4.7 min (240 k-points) and 39 min (525 k-points) on 16 vCPUs (Intel Xeon)."]}}